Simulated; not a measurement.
{"material": "Pd on AlGaN₂(10-10)", "family": "contacts to nitride semiconductors", "design": {"semiconductor": "AlGaN2", "face": "(10-10)", "contact": "Pd"}, "name": "Pd on AlGaN₂(10-10)", "semiconductor": "AlGaN2", "semiconductor_face": "(10-10)", "contact": "Pd", "contact_structure": "fcc", "contact_space_group": "Fm-3m", "spin": "none, so any magnetic order is left out", "terminating_element": null, "segregated_element": null, "method": "Periodic cells of alternating semiconductor and contact, each with two interfaces and its own orientation of the contact, which takes the strain. The learned potential PET-MAD chose each cell's endings and arrangement. Our DFT code then relaxed all but the semiconductor's middle in r²SCAN (PAW, 480 eV). A barrier joins r²SCAN's Fermi level to the bulk's HSE06 band edges through the electrostatic potential in that middle, with spin–orbit coupling in the valence edge. It is the named face's, and the interface energy is the mean of that face's and the opposite one's. The interface energy is against the bulk semiconductor and the strained contact, whose strain energy is the learned potential's, at the chemical potentials given, which are in the middle of any range that is left free, and against the pure element for any added atoms. That with no reservoir has each cell at the potentials that favour it least, of those that the two crystals allow with the difference between the two mixed elements held as given. A relaxation has settled once its forces are under 0.12 eV/Å and the next step promises under 0.03 eV, or once they are under 0.35 eV/Å and two steps have gained under 0.03 eV.", "check_against_measurements": {"summary": "This method failed its comparison with measurements on such contacts. Against published electron barriers of 13 contacts on GaN and AlN, it was 1.16 eV off (root mean square), though studies of n-type and p-type layers differ by more than that among themselves. Within one study, the difference between two contacts was 1.00 eV off, which is worse than the 0.42 eV of predicting none. AlGaN₂, BN, most compounds and interface energies are unchecked. That comparison came before the search was made to favour stoichiometric faces, and a rerun of most of its cases was still worse than predicting none. The calculated gaps of GaN and AlN are 3.15 and 5.61 eV, against a measured 3.43 (Liu et al., MRS Proceedings) and 6.02 (Physical Review B 82, 075208, 2010). So these values are this method's, and aren't known to be a real contact's.", "properties": {}}, "notes": ["this face is nonpolar, but the ordered crystal's two sides differ, so the barrier is one side's, and is rough, as the potential's slope in the semiconductor's middle is followed in a straight line to the face", "every interface is clean and at 0 K; the search lets the outer 3 to 4 Å of each crystal mix, which for a reactive metal can take up most or all of the contact, as that may be only 11 Å thick", "the search is short and can miss the lowest arrangement, and the barriers have no image lowering or band bending", "the k-mesh is shifted to leave out the zone's centre, so states at a band's very edge aren't sampled; a negative barrier means that the Fermi level lies in the band, and its size is rough", "VASP supplied the band edges' small steps from the k-mesh to the true extrema, and the spin–orbit shift", "the two mixed elements' chemical potentials differ as the energies of formation of AlN and GaN do, or as nearly as the contact allows", "in choosing the cells, any more or less N than a stoichiometric face has was priced at whichever end of the semiconductor's range of chemical potentials favours it least", "AlGaN₂ is an ordered crystal, which stands for the alloy with equal parts"], "caution": "Some of these results are doubtful; see the notes after them.", "electron_barrier_eV": 2.44, "hole_barrier_eV": 1.74, "hse06_band_gap_eV": 4.18, "interface_energy_J_per_m2": 1.41, "interface_energy_with_no_reservoir_J_per_m2": 1.67, "values_are": "means over the cells", "cells_without_a_result": 0, "barrier_standard_error_eV": 0.16, "barrier_standard_error_is": "from the 0.27 eV by which such a contact's cells usually scatter", "chemical_potentials_against_the_elements_eV": {"Al": -2.6, "Ga": -0.65, "N": -0.65, "Pd": 0.0}, "cells": [{"contact_face": "(311)", "contact_strains_percent": [1.8, -0.5], "area_angstrom2": 64.1, "formula": "Al36Ga39N72Pd54", "electron_barrier_eV": 2.36, "hole_barrier_eV": 1.82, "interface_energy_J_per_m2": 1.43, "rough_electron_barrier_at_the_opposite_face_eV": 2.19, "k_mesh": [4, 4, 1], "largest_force_eV_per_angstrom": 0.059, "relaxation_settled": true, "thickest_mixed_layer_angstrom": 0.7, "contact_atoms": 54, "contact_atoms_over_3.6_angstrom_from_the_semiconductors": 31, "structure_from_the_learned_potential": {"lattice_angstrom": [[-6.291, 0.0, 0.0], [-3.145, -10.195, 0.0], [1.661, 2.407, 38.366]], "species": ["Pd", "Pd", "Pd", "Pd", "Pd", "Pd", "Pd", "Pd", "Pd", "Pd", "Ga", "Pd", "Pd", "Pd", "Pd", "Ga", "Al", "N", "Al", "N", "N", "Al", "Al", "N", "Ga", "N", "Ga", "Ga", "N", "N", "N", "Ga", "N", "Al", "Al", "N", "Al", "N", "Al", "N", "N", "N", "N", "Ga", "Ga", "N", "Ga", "Ga", "Al", "N", "Al", "N", "Al", "N", "Al", "N", "Ga", "N", "Ga", "N", "Ga", "N", "Ga", "N", "Al", "N", "Al", "N", "Al", "N", "Al", "N", "Ga", "N", "Ga", "N", "Ga", "N", "Ga", "N", "Al", "N", "Al", "N", "Al", "N", "Al", "N", "Ga", "N", "Ga", "N", "Ga", "N", "Ga", "N", "Al", "N", "Al", "N", "Al", "N", "Al", "N", "Ga", "N", "Ga", "N", "Ga", "N", "Ga", "N", "Al", "N", "Al", "N", "Al", "N", "Al", "N", "Ga", "N", "Ga", "N", "Ga", "N", "Ga", "N", "Al", "Al", "Al", "Al", "N", "N", "N", "N", "N", "N", "N", "N", "Ga", "Ga", "Ga", "Ga", "Al", "Al", "Al", "N", "N", "N", "Al", "N", "N", "N", "N", "Ga", "Ga", "N", "Ga", "Ga", "Ga", "Pd", "Pd", "Pd", "Pd", "Pd", "Pd", "Pd", "Pd", "Pd", "Pd", "Pd", "Pd", "Pd", "Pd", "Pd", "Pd", "Pd", "Pd", "Pd", "Pd", "Pd", "Pd", "Pd", "Pd", "Pd", "Pd", "Pd", "Pd", "Pd", "Pd", "Pd", "Pd", "Pd", "Pd", "Pd", "Pd", "Pd", "Pd", "Pd", "Pd"], "cartesian_positions_angstrom": [[-5.43, -9.241, -15.769], [-6.631, -1.069, -15.791], [-2.873, -5.273, -15.684], [-4.838, -3.137, -15.666], [-7.351, -7.306, -15.559], [-2.187, -2.849, -14.653], [-4.826, -6.977, -14.482], [-4.174, -0.586, -14.5], [-6.792, -4.94, -14.228], [-3.01, -9.152, -13.853], [-1.766, -0.437, -13.841], [-4.248, -4.61, -13.448], [-6.119, -2.334, -13.352], [-2.451, -6.642, -13.287], [-6.519, -8.527, -13.112], [-3.692, -2.351, -12.911], [-6.278, -5.157, -11.491], [-6.291, -7.05, -11.454], [-6.278, 0.026, -11.331], [-3.111, -6.954, -11.313], [-6.296, -1.84, -11.295], [-3.16, -5.107, -11.248], [-3.168, 0.056, -11.204], [-3.19, -1.816, -11.188], [-4.716, -7.644, -10.544], [-1.541, -4.501, -10.509], [-7.837, -7.634, -10.468], [-1.563, -2.55, -10.462], [-4.765, -4.508, -10.441], [-4.698, -9.598, -10.428], [-7.895, -9.585, -10.391], [-4.79, -2.554, -10.348], [-4.715, -6.997, -8.677], [-7.846, -5.089, -8.644], [-4.731, -5.114, -8.618], [-7.85, -6.976, -8.64], [-1.56, 0.004, -8.599], [-1.572, -1.894, -8.627], [-4.732, 0.009, -8.575], [-4.736, -1.881, -8.566], [-3.144, -4.52, -7.744], [-6.288, -9.613, -7.718], [-6.293, -4.517, -7.719], [-3.144, -7.636, -7.74], [-6.279, -7.646, -7.734], [-3.15, -9.602, -7.699], [-3.142, -2.554, -7.71], [-6.309, -2.554, -7.687], [-3.143, -5.09, -5.908], [-3.146, -6.984, -5.914], [-6.292, -5.094, -5.898], [-6.288, -6.988, -5.912], [-3.147, -10.182, -5.888], [-6.295, -1.882, -5.888], [-6.289, -10.186, -5.896], [-3.144, -1.887, -5.9], [-4.718, -7.645, -4.994], [-4.718, -9.611, -4.994], [-7.864, -7.645, -4.994], [-7.864, -9.611, -4.994], [-1.573, -2.548, -4.994], [-1.573, -4.514, -4.994], [-4.718, -2.548, -4.994], [-4.718, -4.514, -4.994], [-1.573, -5.086, -3.178], [-7.864, -6.978, -3.178], [-4.718, -5.086, -3.178], [-4.718, -6.978, -3.178], [-7.864, -10.184, -3.178], [-4.718, -1.881, -3.178], [-4.718, -10.184, -3.178], [-1.573, -1.881, -3.178], [-3.145, -7.645, -2.27], [-3.145, -9.611, -2.27], [-6.291, -7.645, -2.27], [-6.291, -9.611, -2.27], [-6.291, -2.548, -2.27], [-6.291, -4.514, -2.27], [-3.145, -2.548, -2.27], [-3.145, -4.514, -2.27], [-6.291, -5.086, -0.454], [-6.291, -6.978, -0.454], [-3.145, -5.086, -0.454], [-3.145, -6.978, -0.454], [-6.291, -10.184, -0.454], [-3.145, -1.881, -0.454], [-3.145, -10.184, -0.454], [-6.291, -1.881, -0.454], [-7.864, -7.645, 0.454], [-7.864, -9.611, 0.454], [-4.718, -7.645, 0.454], [-4.718, -9.611, 0.454], [-4.718, -2.548, 0.454], [-4.718, -4.514, 0.454], [-1.573, -2.548, 0.454], [-1.573, -4.514, 0.454], [-4.718, -5.086, 2.27], [-4.718, -6.978, 2.27], [-1.573, -5.086, 2.27], [-7.864, -6.978, 2.27], [-4.718, -10.184, 2.27], [-1.573, -1.881, 2.27], [-7.864, -10.184, 2.27], [-4.718, -1.881, 2.27], [-6.291, -7.645, 3.178], [-6.291, -9.611, 3.178], [-3.145, -7.645, 3.178], [-3.145, -9.611, 3.178], [-3.145, -2.548, 3.178], [-3.145, -4.514, 3.178], [-6.291, -2.548, 3.178], [-6.291, -4.514, 3.178], [-3.145, -5.086, 4.994], [-3.145, -6.978, 4.994], [-6.291, -5.086, 4.994], [-6.291, -6.978, 4.994], [-3.145, -10.184, 4.994], [-6.291, -1.881, 4.994], [-6.291, -10.184, 4.994], [-3.145, -1.881, 4.994], [-4.718, -7.638, 5.901], [-4.716, -9.601, 5.878], [-7.864, -7.64, 5.91], [-7.865, -9.607, 5.892], [-1.574, -2.552, 5.898], [-1.572, -4.514, 5.904], [-4.716, -2.543, 5.912], [-4.72, -4.506, 5.904], [-1.561, 0.017, 7.673], [-4.717, 0.019, 7.699], [-7.864, -5.084, 7.724], [-4.722, -5.071, 7.723], [-4.718, -6.965, 7.717], [-1.575, -1.878, 7.716], [-7.869, -6.979, 7.739], [-4.714, -1.88, 7.747], [-6.271, -9.593, 8.549], [-3.152, -9.601, 8.583], [-3.144, -4.504, 8.619], [-6.299, -4.508, 8.638], [-6.307, -2.557, 8.623], [-6.278, -7.628, 8.631], [-3.164, -7.642, 8.634], [-3.127, -2.55, 8.646], [-3.081, 0.039, 10.329], [-0.022, 0.03, 10.398], [-3.161, -5.066, 10.446], [-6.273, -6.94, 10.459], [-6.349, -1.85, 10.451], [-3.191, -6.957, 10.472], [-6.3, -5.062, 10.493], [-3.096, -1.843, 10.497], [-7.834, -9.541, 11.093], [-4.712, -9.526, 11.218], [-4.718, -4.408, 11.224], [-4.733, -2.498, 11.245], [-7.882, -7.578, 11.314], [-1.598, -4.508, 11.32], [-4.743, -7.61, 11.474], [-1.569, -2.573, 11.514], [-7.43, -10.077, 12.847], [-2.131, -5.619, 13.097], [-4.902, -9.958, 13.271], [-4.294, -3.982, 13.246], [-6.096, -1.721, 13.324], [-6.704, -7.747, 13.487], [-4.137, -7.288, 14.053], [-1.747, -3.305, 14.35], [-3.64, -1.47, 14.517], [-6.154, -5.34, 14.469], [-8.813, -9.393, 14.632], [-3.659, -5.0, 15.595], [-8.132, -6.979, 15.611], [-1.166, -0.982, 15.679], [-6.169, -9.163, 15.667], [-5.563, -3.002, 15.676], [-5.576, -6.695, 16.736], [-4.954, -0.604, 16.866], [-7.473, -4.632, 16.8], [-3.743, -8.691, 16.851], [-3.041, -2.649, 16.864], [-4.972, -4.293, 17.98], [-7.491, -8.346, 17.937], [-6.842, -2.262, 18.044], [-3.089, -6.288, 17.954], [-2.442, -0.224, 18.015], [-4.325, -1.915, 19.19], [-6.881, -5.934, 19.129], [-9.38, -10.029, 19.166], [-2.45, -3.925, 19.212], [-5.002, -7.951, 19.132], [-6.867, -9.654, 20.288], [-6.238, -3.574, 20.381], [-2.483, -7.592, 20.266], [-1.842, -1.515, 20.385], [-4.374, -5.543, 20.312], [-6.281, -7.202, 21.467], [-5.588, -1.168, 21.472], [-1.842, -5.252, 21.565], [-4.389, -9.26, 21.46], [-3.757, -3.193, 21.602]]}, "structure_relaxed_in_r2scan": {"lattice_angstrom": [[-6.291, 0.0, 0.0], [-3.145, -10.195, 0.0], [1.628, 2.422, 38.41]], "species": ["Pd", "Pd", "Pd", "Pd", "Pd", "Pd", "Pd", "Pd", "Pd", "Pd", "Ga", "Pd", "Pd", "Pd", "Pd", "Ga", "Al", "N", "Al", "N", "N", "Al", "Al", "N", "Ga", "N", "Ga", "Ga", "N", "N", "N", "Ga", "N", "Al", "Al", "N", "Al", "N", "Al", "N", "N", "N", "N", "Ga", "Ga", "N", "Ga", "Ga", "Al", "N", "Al", "N", "Al", "N", "Al", "N", "Ga", "N", "Ga", "N", "Ga", "N", "Ga", "N", "Al", "N", "Al", "N", "Al", "N", "Al", "N", "Ga", "N", "Ga", "N", "Ga", "N", "Ga", "N", "Al", "N", "Al", "N", "Al", "N", "Al", "N", "Ga", "N", "Ga", "N", "Ga", "N", "Ga", "N", "Al", "N", "Al", "N", "Al", "N", "Al", "N", "Ga", "N", "Ga", "N", "Ga", "N", "Ga", "N", "Al", "N", "Al", "N", "Al", "N", "Al", "N", "Ga", "N", "Ga", "N", "Ga", "N", "Ga", "N", "Al", "Al", "Al", "Al", "N", "N", "N", "N", "N", "N", "N", "N", "Ga", "Ga", "Ga", "Ga", "Al", "Al", "Al", "N", "N", "N", "Al", "N", "N", "N", "N", "Ga", "Ga", "N", "Ga", "Ga", "Ga", "Pd", "Pd", "Pd", "Pd", "Pd", "Pd", "Pd", "Pd", "Pd", "Pd", "Pd", "Pd", "Pd", "Pd", "Pd", "Pd", "Pd", "Pd", "Pd", "Pd", "Pd", "Pd", "Pd", "Pd", "Pd", "Pd", "Pd", "Pd", "Pd", "Pd", "Pd", "Pd", "Pd", "Pd", "Pd", "Pd", "Pd", "Pd", "Pd", "Pd"], "cartesian_positions_angstrom": [[-5.433, -9.214, -15.8], [-6.638, -1.051, -15.798], [-2.843, -5.266, -15.703], [-4.846, -3.121, -15.686], [-7.332, -7.288, -15.568], [-2.164, -2.838, -14.676], [-4.779, -6.954, -14.513], [-4.16, -0.583, -14.542], [-6.77, -4.913, -14.147], [-2.991, -9.192, -13.792], [-1.782, -0.412, -13.87], [-4.204, -4.587, -13.486], [-6.11, -2.273, -13.351], [-2.412, -6.673, -13.289], [-6.467, -8.496, -13.132], [-3.671, -2.33, -12.936], [-6.292, -5.152, -11.506], [-6.294, -7.048, -11.434], [-6.274, 0.032, -11.341], [-3.108, -6.939, -11.312], [-6.293, -1.832, -11.283], [-3.17, -5.092, -11.275], [-3.164, 0.072, -11.21], [-3.193, -1.806, -11.192], [-4.709, -7.637, -10.543], [-1.552, -4.5, -10.5], [-7.844, -7.633, -10.464], [-1.564, -2.547, -10.465], [-4.773, -4.509, -10.439], [-4.692, -9.594, -10.421], [-7.892, -9.586, -10.382], [-4.789, -2.554, -10.354], [-4.714, -6.996, -8.672], [-7.853, -5.089, -8.65], [-4.736, -5.111, -8.624], [-7.853, -6.977, -8.633], [-1.56, 0.004, -8.604], [-1.573, -1.894, -8.624], [-4.732, 0.008, -8.578], [-4.735, -1.883, -8.564], [-3.146, -4.519, -7.741], [-6.287, -9.613, -7.714], [-6.297, -4.518, -7.716], [-3.145, -7.638, -7.736], [-6.281, -7.648, -7.734], [-3.151, -9.603, -7.695], [-3.143, -2.556, -7.711], [-6.309, -2.558, -7.69], [-3.144, -5.09, -5.909], [-3.147, -6.983, -5.912], [-6.293, -5.095, -5.899], [-6.288, -6.988, -5.911], [-3.147, -10.183, -5.888], [-6.295, -1.882, -5.888], [-6.289, -10.186, -5.896], [-3.144, -1.887, -5.9], [-4.718, -7.645, -4.994], [-4.718, -9.611, -4.994], [-7.864, -7.645, -4.994], [-7.864, -9.611, -4.994], [-1.573, -2.548, -4.994], [-1.573, -4.514, -4.994], [-4.718, -2.548, -4.994], [-4.718, -4.514, -4.994], [-1.573, -5.086, -3.178], [-7.864, -6.978, -3.178], [-4.718, -5.086, -3.178], [-4.718, -6.978, -3.178], [-7.864, -10.184, -3.178], [-4.718, -1.881, -3.178], [-4.718, -10.184, -3.178], [-1.573, -1.881, -3.178], [-3.145, -7.645, -2.27], [-3.145, -9.611, -2.27], [-6.291, -7.645, -2.27], [-6.291, -9.611, -2.27], [-6.291, -2.548, -2.27], [-6.291, -4.514, -2.27], [-3.145, -2.548, -2.27], [-3.145, -4.514, -2.27], [-6.291, -5.086, -0.454], [-6.291, -6.978, -0.454], [-3.145, -5.086, -0.454], [-3.145, -6.978, -0.454], [-6.291, -10.184, -0.454], [-3.145, -1.881, -0.454], [-3.145, -10.184, -0.454], [-6.291, -1.881, -0.454], [-7.864, -7.645, 0.454], [-7.864, -9.611, 0.454], [-4.718, -7.645, 0.454], [-4.718, -9.611, 0.454], [-4.718, -2.548, 0.454], [-4.718, -4.514, 0.454], [-1.573, -2.548, 0.454], [-1.573, -4.514, 0.454], [-4.718, -5.086, 2.27], [-4.718, -6.978, 2.27], [-1.573, -5.086, 2.27], [-7.864, -6.978, 2.27], [-4.718, -10.184, 2.27], [-1.573, -1.881, 2.27], [-7.864, -10.184, 2.27], [-4.718, -1.881, 2.27], [-6.291, -7.645, 3.178], [-6.291, -9.611, 3.178], [-3.145, -7.645, 3.178], [-3.145, -9.611, 3.178], [-3.145, -2.548, 3.178], [-3.145, -4.514, 3.178], [-6.291, -2.548, 3.178], [-6.291, -4.514, 3.178], [-3.145, -5.086, 4.994], [-3.145, -6.978, 4.994], [-6.291, -5.086, 4.994], [-6.291, -6.978, 4.994], [-3.145, -10.184, 4.994], [-6.291, -1.881, 4.994], [-6.291, -10.184, 4.994], [-3.145, -1.881, 4.994], [-4.717, -7.64, 5.899], [-4.715, -9.602, 5.875], [-7.864, -7.643, 5.909], [-7.864, -9.607, 5.89], [-1.574, -2.554, 5.897], [-1.572, -4.514, 5.902], [-4.716, -2.545, 5.911], [-4.72, -4.506, 5.902], [-1.561, 0.012, 7.671], [-4.716, 0.015, 7.698], [-7.862, -5.089, 7.721], [-4.722, -5.076, 7.722], [-4.714, -6.97, 7.716], [-1.575, -1.882, 7.714], [-7.864, -6.984, 7.738], [-4.712, -1.885, 7.747], [-6.268, -9.596, 8.543], [-3.152, -9.604, 8.576], [-3.142, -4.507, 8.609], [-6.298, -4.512, 8.633], [-6.307, -2.564, 8.622], [-6.274, -7.636, 8.632], [-3.159, -7.649, 8.636], [-3.126, -2.555, 8.652], [-3.082, 0.029, 10.327], [-0.018, 0.023, 10.391], [-3.159, -5.072, 10.433], [-6.258, -6.947, 10.455], [-6.351, -1.858, 10.442], [-3.178, -6.964, 10.469], [-6.298, -5.07, 10.49], [-3.096, -1.854, 10.5], [-7.831, -9.548, 11.074], [-4.708, -9.529, 11.199], [-4.714, -4.407, 11.201], [-4.739, -2.5, 11.26], [-7.865, -7.584, 11.322], [-1.601, -4.51, 11.306], [-4.727, -7.623, 11.482], [-1.566, -2.581, 11.535], [-7.46, -10.067, 12.852], [-2.126, -5.624, 13.092], [-4.923, -9.943, 13.254], [-4.307, -4.008, 13.228], [-6.088, -1.709, 13.332], [-6.712, -7.764, 13.51], [-4.136, -7.295, 14.032], [-1.747, -3.295, 14.301], [-3.628, -1.45, 14.526], [-6.151, -5.353, 14.475], [-8.817, -9.395, 14.657], [-3.655, -4.961, 15.581], [-8.135, -6.96, 15.614], [-1.153, -0.977, 15.677], [-6.134, -9.149, 15.69], [-5.55, -2.988, 15.668], [-5.564, -6.672, 16.754], [-4.94, -0.59, 16.886], [-7.465, -4.6, 16.786], [-3.724, -8.662, 16.872], [-3.024, -2.621, 16.869], [-4.969, -4.277, 17.984], [-7.494, -8.334, 17.954], [-6.835, -2.254, 18.055], [-3.076, -6.252, 17.953], [-2.433, -0.212, 18.035], [-4.339, -1.913, 19.208], [-6.903, -5.918, 19.128], [-9.397, -10.023, 19.185], [-2.456, -3.905, 19.22], [-5.018, -7.932, 19.145], [-6.901, -9.644, 20.309], [-6.266, -3.563, 20.393], [-2.513, -7.577, 20.282], [-1.873, -1.502, 20.403], [-4.404, -5.528, 20.313], [-6.323, -7.186, 21.488], [-5.616, -1.161, 21.506], [-1.857, -5.231, 21.577], [-4.423, -9.244, 21.477], [-3.788, -3.184, 21.622]]}}, {"contact_face": "(311)", "contact_strains_percent": [-1.4, -3.7], "area_angstrom2": 48.1, "formula": "Al27Ga30N55Pd41", "electron_barrier_eV": 2.6, "hole_barrier_eV": 1.58, "interface_energy_J_per_m2": 1.43, "rough_electron_barrier_at_the_opposite_face_eV": 2.32, "k_mesh": [4, 4, 1], "largest_force_eV_per_angstrom": 0.105, "relaxation_settled": true, "thickest_mixed_layer_angstrom": 1.6, "contact_atoms": 41, "contact_atoms_over_3.6_angstrom_from_the_semiconductors": 18, "structure_from_the_learned_potential": {"lattice_angstrom": [[3.145, 5.098, 0.0], [-6.291, 5.098, 0.0], [2.111, -1.316, 38.724]], "species": ["Pd", "Pd", "Pd", "Pd", "Ga", "Pd", "Pd", "Pd", "Pd", "Pd", "Pd", "Pd", "N", "Ga", "Al", "N", "N", "Al", "Al", "N", "Ga", "N", "N", "N", "Ga", "Ga", "N", "Al", "Al", "Al", "N", "N", "N", "N", "N", "Ga", "Ga", "Ga", "Al", "N", "Al", "N", "Al", "N", "Ga", "N", "Ga", "N", "Ga", "N", "Al", "N", "Al", "N", "Al", "N", "Ga", "N", "Ga", "N", "Ga", "N", "Al", "N", "Al", "N", "Al", "N", "Ga", "N", "Ga", "N", "Ga", "N", "Al", "N", "Al", "N", "Al", "N", "Ga", "N", "Ga", "N", "Ga", "N", "Al", "N", "Al", "N", "Al", "N", "Ga", "N", "Ga", "N", "Ga", "N", "Al", "Al", "Al", "N", "N", "N", "N", "N", "N", "Ga", "Ga", "Ga", "Al", "Al", "Al", "N", "N", "N", "N", "N", "N", "Ga", "Ga", "Ga", "Pd", "Pd", "Pd", "Pd", "Pd", "Pd", "Ga", "Pd", "Pd", "Pd", "Pd", "Pd", "Pd", "Pd", "Pd", "Pd", "Pd", "Pd", "Pd", "Pd", "Pd", "Pd", "Pd", "Pd", "Pd", "Pd", "Pd", "Pd", "Pd", "Pd", "Pd"], "cartesian_positions_angstrom": [[-5.327, 4.484, -16.086], [-0.569, 4.487, -16.06], [0.219, 1.955, -16.033], [-1.443, 7.044, -15.867], [-3.806, 6.412, -14.966], [1.109, 6.362, -14.852], [-2.979, 3.98, -14.813], [1.76, 3.773, -14.779], [-5.869, 5.488, -13.658], [-1.022, 5.471, -13.538], [-0.389, 2.883, -13.384], [-2.469, 7.89, -13.344], [-3.106, 5.664, -13.22], [0.132, 7.577, -12.978], [-3.15, 5.138, -11.387], [-3.114, 8.314, -11.351], [-0.017, 3.204, -11.344], [-3.142, 10.172, -11.286], [-0.05, 5.054, -11.259], [-3.13, 3.244, -11.265], [-4.706, 7.628, -10.539], [1.548, 5.681, -10.464], [-4.71, 5.686, -10.45], [-1.6, 5.698, -10.403], [-1.578, 7.652, -10.414], [-1.554, 2.544, -10.408], [1.574, 3.2, -8.678], [-4.711, 5.111, -8.617], [1.567, 5.088, -8.617], [-1.586, 5.1, -8.593], [-1.57, 8.317, -8.608], [-1.568, 3.207, -8.606], [-0.005, 0.579, -7.73], [0.0, 5.676, -7.718], [-3.151, 5.687, -7.708], [-3.154, 7.652, -7.724], [0.014, 2.545, -7.724], [-0.001, 7.642, -7.704], [-3.147, 5.108, -5.893], [-3.145, 3.213, -5.898], [0.0, 0.009, -5.901], [-3.149, 8.31, -5.908], [0.002, 5.103, -5.896], [0.004, 3.208, -5.909], [-1.573, 7.647, -4.994], [-1.573, 5.681, -4.994], [1.573, 2.55, -4.994], [-4.718, 5.681, -4.994], [-1.573, 2.55, -4.994], [1.573, 5.681, -4.994], [-1.573, 5.109, -3.178], [-1.573, 3.217, -3.178], [-4.718, 5.109, -3.178], [-1.573, 8.314, -3.178], [1.573, 5.109, -3.178], [1.573, 3.217, -3.178], [-3.145, 2.55, -2.27], [0.0, 5.681, -2.27], [-3.145, 7.647, -2.27], [-3.145, 5.681, -2.27], [0.0, 2.55, -2.27], [0.0, 0.584, -2.27], [0.0, 5.109, -0.454], [0.0, 3.217, -0.454], [-3.145, 5.109, -0.454], [-3.145, 3.217, -0.454], [0.0, 0.012, -0.454], [-3.145, 8.314, -0.454], [-1.573, 2.55, 0.454], [1.573, 5.681, 0.454], [-1.573, 7.647, 0.454], [-1.573, 5.681, 0.454], [1.573, 2.55, 0.454], [-4.718, 5.681, 0.454], [1.573, 5.109, 2.27], [1.573, 3.217, 2.27], [-1.573, 5.109, 2.27], [-1.573, 3.217, 2.27], [-4.718, 5.109, 2.27], [-1.573, 8.314, 2.27], [0.0, 2.55, 3.178], [0.0, 0.584, 3.178], [-3.145, 2.55, 3.178], [0.0, 5.681, 3.178], [-3.145, 7.647, 3.178], [-3.145, 5.681, 3.178], [0.0, 0.012, 4.994], [-3.145, 8.314, 4.994], [0.0, 5.109, 4.994], [0.0, 3.217, 4.994], [-3.145, 5.109, 4.994], [-3.145, 3.217, 4.994], [1.575, 2.554, 5.905], [-4.718, 5.688, 5.892], [-1.573, 2.554, 5.908], [1.574, 5.688, 5.896], [-1.574, 7.648, 5.902], [-1.575, 5.685, 5.896], [-4.717, 5.114, 7.702], [-1.576, 5.116, 7.712], [1.578, 5.122, 7.712], [-1.58, 8.318, 7.72], [1.581, 3.225, 7.725], [-1.576, 3.219, 7.733], [-0.004, 5.697, 8.59], [0.015, 0.593, 8.603], [-3.155, 5.692, 8.606], [0.011, 2.552, 8.621], [-0.015, 7.648, 8.627], [-3.142, 7.647, 8.637], [0.001, 5.152, 10.42], [-3.167, 5.133, 10.432], [-3.129, 10.226, 10.435], [0.029, 3.275, 10.434], [-3.204, 3.243, 10.459], [-3.13, 8.338, 10.484], [1.585, 5.816, 11.122], [-1.58, 5.701, 11.234], [-4.721, 5.758, 11.275], [-1.57, 2.638, 11.27], [1.543, 2.572, 11.376], [-1.572, 7.618, 11.459], [-1.965, 4.49, 12.957], [-3.279, 8.721, 13.109], [1.794, 6.011, 13.156], [-4.543, 5.558, 13.372], [0.455, 2.965, 13.916], [-0.867, 7.874, 13.974], [-0.241, 5.418, 14.436], [-3.368, 7.235, 15.28], [-1.758, 2.233, 15.391], [2.143, 4.706, 15.416], [-2.644, 4.734, 15.449], [-0.983, 6.616, 16.564], [-4.944, 4.036, 16.518], [0.622, 1.496, 16.485], [-0.189, 4.038, 16.606], [-2.54, 3.364, 17.827], [-3.336, 5.92, 17.79], [-4.103, 8.45, 17.802], [1.425, 5.922, 17.805], [-0.928, 5.248, 19.01], [-1.728, 7.79, 19.013], [-5.652, 5.241, 19.009], [-0.138, 2.687, 19.037], [0.671, 7.102, 20.25], [-3.264, 4.562, 20.224], [-4.061, 7.108, 20.24], [1.458, 4.574, 20.264], [-0.868, 3.905, 21.451], [-1.658, 6.429, 21.447], [-2.439, 8.985, 21.449], [-0.123, 1.343, 21.5]]}, "structure_relaxed_in_r2scan": {"lattice_angstrom": [[3.145, 5.098, 0.0], [-6.291, 5.098, 0.0], [2.112, -1.326, 38.738]], "species": ["Pd", "Pd", "Pd", "Pd", "Ga", "Pd", "Pd", "Pd", "Pd", "Pd", "Pd", "Pd", "N", "Ga", "Al", "N", "N", "Al", "Al", "N", "Ga", "N", "N", "N", "Ga", "Ga", "N", "Al", "Al", "Al", "N", "N", "N", "N", "N", "Ga", "Ga", "Ga", "Al", "N", "Al", "N", "Al", "N", "Ga", "N", "Ga", "N", "Ga", "N", "Al", "N", "Al", "N", "Al", "N", "Ga", "N", "Ga", "N", "Ga", "N", "Al", "N", "Al", "N", "Al", "N", "Ga", "N", "Ga", "N", "Ga", "N", "Al", "N", "Al", "N", "Al", "N", "Ga", "N", "Ga", "N", "Ga", "N", "Al", "N", "Al", "N", "Al", "N", "Ga", "N", "Ga", "N", "Ga", "N", "Al", "Al", "Al", "N", "N", "N", "N", "N", "N", "Ga", "Ga", "Ga", "Al", "Al", "Al", "N", "N", "N", "N", "N", "N", "Ga", "Ga", "Ga", "Pd", "Pd", "Pd", "Pd", "Pd", "Pd", "Ga", "Pd", "Pd", "Pd", "Pd", "Pd", "Pd", "Pd", "Pd", "Pd", "Pd", "Pd", "Pd", "Pd", "Pd", "Pd", "Pd", "Pd", "Pd", "Pd", "Pd", "Pd", "Pd", "Pd", "Pd"], "cartesian_positions_angstrom": [[-5.299, 4.527, -16.08], [-0.564, 4.521, -16.044], [0.218, 1.992, -16.032], [-1.432, 7.09, -15.88], [-3.807, 6.42, -14.99], [1.127, 6.358, -14.823], [-2.939, 3.991, -14.798], [1.792, 3.794, -14.813], [-5.91, 5.53, -13.67], [-1.034, 5.528, -13.543], [-0.374, 2.945, -13.386], [-2.481, 7.907, -13.353], [-3.089, 5.656, -13.229], [0.141, 7.59, -12.972], [-3.154, 5.137, -11.381], [-3.113, 8.313, -11.325], [-0.019, 3.212, -11.321], [-3.148, 10.166, -11.312], [-0.054, 5.058, -11.279], [-3.127, 3.245, -11.246], [-4.709, 7.627, -10.543], [1.548, 5.677, -10.459], [-4.718, 5.68, -10.448], [-1.602, 5.692, -10.396], [-1.58, 7.645, -10.414], [-1.548, 2.539, -10.405], [1.573, 3.194, -8.667], [-4.716, 5.108, -8.625], [1.565, 5.085, -8.628], [-1.587, 5.098, -8.598], [-1.569, 8.312, -8.598], [-1.569, 3.204, -8.593], [-0.006, 0.576, -7.726], [-0.0, 5.673, -7.714], [-3.154, 5.684, -7.705], [-3.155, 7.647, -7.725], [0.015, 2.54, -7.723], [-0.001, 7.637, -7.704], [-3.148, 5.107, -5.896], [-3.145, 3.212, -5.892], [-0.001, 0.008, -5.905], [-3.148, 8.309, -5.903], [0.001, 5.102, -5.899], [0.004, 3.207, -5.904], [-1.573, 7.647, -4.994], [-1.573, 5.681, -4.994], [1.573, 2.55, -4.994], [-4.718, 5.681, -4.994], [-1.573, 2.55, -4.994], [1.573, 5.681, -4.994], [-1.573, 5.109, -3.178], [-1.573, 3.217, -3.178], [-4.718, 5.109, -3.178], [-1.573, 8.314, -3.178], [1.573, 5.109, -3.178], [1.573, 3.217, -3.178], [-3.145, 2.55, -2.27], [0.0, 5.681, -2.27], [-3.145, 7.647, -2.27], [-3.145, 5.681, -2.27], [0.0, 2.55, -2.27], [0.0, 0.584, -2.27], [0.0, 5.109, -0.454], [0.0, 3.217, -0.454], [-3.145, 5.109, -0.454], [-3.145, 3.217, -0.454], [0.0, 0.012, -0.454], [-3.145, 8.314, -0.454], [-1.573, 2.55, 0.454], [1.573, 5.681, 0.454], [-1.573, 7.647, 0.454], [-1.573, 5.681, 0.454], [1.573, 2.55, 0.454], [-4.718, 5.681, 0.454], [1.573, 5.109, 2.27], [1.573, 3.217, 2.27], [-1.573, 5.109, 2.27], [-1.573, 3.217, 2.27], [-4.718, 5.109, 2.27], [-1.573, 8.314, 2.27], [0.0, 2.55, 3.178], [0.0, 0.584, 3.178], [-3.145, 2.55, 3.178], [0.0, 5.681, 3.178], [-3.145, 7.647, 3.178], [-3.145, 5.681, 3.178], [0.0, 0.012, 4.994], [-3.145, 8.314, 4.994], [0.0, 5.109, 4.994], [0.0, 3.217, 4.994], [-3.145, 5.109, 4.994], [-3.145, 3.217, 4.994], [1.576, 2.551, 5.905], [-4.717, 5.687, 5.887], [-1.573, 2.55, 5.907], [1.574, 5.686, 5.892], [-1.575, 7.644, 5.903], [-1.575, 5.683, 5.892], [-4.72, 5.107, 7.7], [-1.579, 5.107, 7.712], [1.576, 5.113, 7.712], [-1.584, 8.31, 7.718], [1.583, 3.216, 7.723], [-1.577, 3.21, 7.729], [-0.006, 5.688, 8.58], [0.014, 0.583, 8.595], [-3.158, 5.686, 8.6], [0.011, 2.54, 8.62], [-0.017, 7.637, 8.623], [-3.146, 7.638, 8.647], [-0.001, 5.132, 10.416], [-3.176, 5.117, 10.429], [-3.133, 10.212, 10.431], [0.028, 3.256, 10.422], [-3.208, 3.227, 10.441], [-3.138, 8.32, 10.492], [1.58, 5.807, 11.1], [-1.586, 5.674, 11.22], [-4.727, 5.745, 11.268], [-1.576, 2.627, 11.271], [1.527, 2.558, 11.409], [-1.568, 7.587, 11.453], [-1.927, 4.462, 12.979], [-3.292, 8.735, 13.105], [1.796, 6.031, 13.144], [-4.523, 5.542, 13.367], [0.475, 2.959, 13.922], [-0.88, 7.869, 13.941], [-0.22, 5.435, 14.451], [-3.364, 7.262, 15.274], [-1.762, 2.248, 15.378], [2.142, 4.724, 15.425], [-2.647, 4.764, 15.445], [-0.985, 6.645, 16.561], [-4.932, 4.063, 16.499], [0.635, 1.512, 16.478], [-0.195, 4.053, 16.59], [-2.535, 3.393, 17.824], [-3.332, 5.946, 17.801], [-4.097, 8.475, 17.804], [1.425, 5.949, 17.793], [-0.922, 5.265, 19.019], [-1.717, 7.812, 19.014], [-5.659, 5.252, 19.015], [-0.132, 2.704, 19.029], [0.678, 7.12, 20.247], [-3.268, 4.578, 20.241], [-4.06, 7.129, 20.242], [1.453, 4.593, 20.281], [-0.863, 3.918, 21.471], [-1.646, 6.452, 21.456], [-2.442, 8.998, 21.472], [-0.111, 1.362, 21.525]]}}, {"contact_face": "(311)", "contact_strains_percent": [-1.4, -3.7], "area_angstrom2": 48.1, "formula": "Al27Ga30N54Pd43", "electron_barrier_eV": 2.37, "hole_barrier_eV": 1.82, "interface_energy_J_per_m2": 1.36, "rough_electron_barrier_at_the_opposite_face_eV": 1.82, "k_mesh": [4, 4, 1], "largest_force_eV_per_angstrom": 0.074, "relaxation_settled": true, "thickest_mixed_layer_angstrom": 0.1, "contact_atoms": 43, "contact_atoms_over_3.6_angstrom_from_the_semiconductors": 26, "structure_from_the_learned_potential": {"lattice_angstrom": [[3.145, 5.098, 0.0], [-6.291, 5.098, 0.0], [-0.958, 2.338, 39.194]], "species": ["Pd", "Pd", "Pd", "Pd", "Pd", "Pd", "Pd", "Pd", "Pd", "Pd", "Pd", "Pd", "Ga", "Ga", "Pd", "N", "Al", "Al", "N", "N", "Al", "N", "Ga", "Ga", "N", "Ga", "N", "N", "Al", "N", "Al", "N", "Al", "N", "N", "N", "Ga", "Ga", "Ga", "Al", "N", "Al", "N", "Al", "N", "Ga", "N", "Ga", "N", "Ga", "N", "Al", "N", "Al", "N", "Al", "N", "Ga", "N", "Ga", "N", "Ga", "N", "Al", "N", "Al", "N", "Al", "N", "Ga", "N", "Ga", "N", "Ga", "N", "Al", "N", "Al", "N", "Al", "N", "Ga", "N", "Ga", "N", "Ga", "N", "Al", "N", "Al", "N", "Al", "N", "Ga", "N", "Ga", "N", "Ga", "N", "Al", "Al", "Al", "N", "N", "N", "N", "N", "N", "Ga", "Ga", "Ga", "Al", "Al", "N", "N", "Al", "N", "N", "N", "Ga", "N", "Ga", "Ga", "Pd", "Ga", "Pd", "Pd", "Pd", "Pd", "Pd", "Pd", "Pd", "Pd", "Pd", "Pd", "Pd", "Pd", "Pd", "Pd", "Pd", "Pd", "Pd", "Pd", "Pd", "Pd", "Pd", "Pd", "Pd", "Pd", "Pd", "Pd", "Pd", "Pd", "Pd"], "cartesian_positions_angstrom": [[-1.572, 8.086, -16.626], [-5.522, 5.53, -16.523], [0.05, 3.068, -16.467], [-0.776, 5.603, -16.511], [1.555, 6.361, -15.483], [-3.257, 6.266, -15.354], [-2.304, 3.776, -15.336], [2.256, 3.758, -15.192], [-4.666, 3.851, -14.156], [-5.447, 6.233, -13.704], [-1.411, 5.822, -13.524], [-0.388, 3.327, -13.41], [-2.812, 2.542, -13.184], [-3.325, 7.559, -13.173], [1.427, 5.376, -13.162], [-3.162, 8.311, -11.384], [-3.114, 10.209, -11.362], [-3.097, 5.094, -11.353], [-3.122, 3.23, -11.365], [-0.026, 3.222, -11.304], [-0.041, 5.07, -11.226], [-4.682, 5.676, -10.474], [-1.568, 7.669, -10.48], [-4.735, 7.642, -10.476], [1.586, 5.688, -10.423], [-1.569, 2.539, -10.423], [-1.59, 5.716, -10.398], [-1.573, 8.313, -8.654], [-4.709, 5.104, -8.619], [1.57, 3.196, -8.647], [1.579, 5.085, -8.599], [-1.578, 3.214, -8.616], [-1.58, 5.102, -8.579], [0.006, 0.578, -7.725], [0.004, 5.678, -7.715], [-3.15, 5.684, -7.711], [-3.143, 7.648, -7.726], [-0.007, 7.645, -7.716], [0.0, 2.544, -7.716], [-3.148, 5.107, -5.891], [-3.148, 3.212, -5.906], [0.003, 0.008, -5.896], [-3.145, 8.309, -5.912], [0.002, 5.104, -5.891], [0.001, 3.21, -5.906], [-1.573, 7.647, -4.994], [-1.573, 5.681, -4.994], [1.573, 2.55, -4.994], [-4.718, 5.681, -4.994], [-1.573, 2.55, -4.994], [1.573, 5.681, -4.994], [-1.573, 5.109, -3.178], [-1.573, 3.217, -3.178], [-4.718, 5.109, -3.178], [-1.573, 8.314, -3.178], [1.573, 5.109, -3.178], [1.573, 3.217, -3.178], [-3.145, 2.55, -2.27], [0.0, 5.681, -2.27], [-3.145, 7.647, -2.27], [-3.145, 5.681, -2.27], [0.0, 2.55, -2.27], [0.0, 0.584, -2.27], [0.0, 5.109, -0.454], [0.0, 3.217, -0.454], [-3.145, 5.109, -0.454], [-3.145, 3.217, -0.454], [0.0, 0.012, -0.454], [-3.145, 8.314, -0.454], [-1.573, 2.55, 0.454], [1.573, 5.681, 0.454], [-1.573, 7.647, 0.454], [-1.573, 5.681, 0.454], [1.573, 2.55, 0.454], [-4.718, 5.681, 0.454], [1.573, 5.109, 2.27], [1.573, 3.217, 2.27], [-1.573, 5.109, 2.27], [-1.573, 3.217, 2.27], [-4.718, 5.109, 2.27], [-1.573, 8.314, 2.27], [0.0, 2.55, 3.178], [0.0, 0.584, 3.178], [-3.145, 2.55, 3.178], [0.0, 5.681, 3.178], [-3.145, 7.647, 3.178], [-3.145, 5.681, 3.178], [0.0, 0.012, 4.994], [-3.145, 8.314, 4.994], [0.0, 5.109, 4.994], [0.0, 3.217, 4.994], [-3.145, 5.109, 4.994], [-3.145, 3.217, 4.994], [1.573, 2.552, 5.9], [-4.719, 5.685, 5.893], [-1.575, 2.555, 5.904], [1.571, 5.689, 5.895], [-1.57, 7.648, 5.904], [-1.572, 5.686, 5.903], [-4.718, 5.111, 7.702], [1.57, 5.115, 7.705], [-1.568, 5.119, 7.722], [-1.582, 3.225, 7.724], [1.576, 3.22, 7.72], [-1.566, 8.313, 7.727], [-0.002, 0.603, 8.591], [-3.155, 5.68, 8.607], [0.013, 5.694, 8.627], [-0.009, 2.564, 8.609], [-3.137, 7.637, 8.618], [0.003, 7.649, 8.65], [-3.142, 10.226, 10.39], [-3.154, 5.106, 10.431], [-0.012, 3.267, 10.429], [-3.134, 8.346, 10.435], [0.022, 5.153, 10.464], [-3.142, 3.212, 10.501], [-1.58, 5.738, 11.215], [-4.736, 5.717, 11.233], [-4.747, 7.632, 11.252], [1.618, 5.76, 11.321], [-1.568, 7.66, 11.439], [-1.54, 2.631, 11.459], [-2.052, 4.743, 12.986], [2.027, 5.029, 13.098], [-3.34, 7.695, 13.268], [-4.943, 5.519, 13.358], [0.285, 3.089, 13.559], [-0.798, 8.224, 13.998], [-0.016, 5.738, 14.229], [-0.804, 1.305, 15.24], [-1.641, 3.789, 15.372], [-2.407, 6.374, 15.356], [-3.104, 9.041, 15.425], [-4.793, 7.068, 16.382], [-3.96, 4.551, 16.544], [-0.053, 7.08, 16.583], [0.75, 4.501, 16.52], [-0.062, 0.139, 17.767], [-2.45, 7.756, 17.766], [-1.631, 5.202, 17.779], [-0.844, 2.652, 17.761], [1.467, 3.337, 18.946], [-4.032, 5.899, 18.971], [-3.237, 3.34, 18.989], [0.696, 5.882, 18.996], [-0.122, 1.475, 20.197], [-2.494, 9.111, 20.183], [-1.692, 6.57, 20.208], [-0.903, 4.02, 20.23], [1.401, 4.691, 21.44], [-4.078, 7.258, 21.419], [-3.281, 4.712, 21.392], [-2.513, 2.129, 21.424]]}, "structure_relaxed_in_r2scan": {"lattice_angstrom": [[3.145, 5.098, 0.0], [-6.291, 5.098, 0.0], [-0.935, 2.322, 39.245]], "species": ["Pd", "Pd", "Pd", "Pd", "Pd", "Pd", "Pd", "Pd", "Pd", "Pd", "Pd", "Pd", "Ga", "Ga", "Pd", "N", "Al", "Al", "N", "N", "Al", "N", "Ga", "Ga", "N", "Ga", "N", "N", "Al", "N", "Al", "N", "Al", "N", "N", "N", "Ga", "Ga", "Ga", "Al", "N", "Al", "N", "Al", "N", "Ga", "N", "Ga", "N", "Ga", "N", "Al", "N", "Al", "N", "Al", "N", "Ga", "N", "Ga", "N", "Ga", "N", "Al", "N", "Al", "N", "Al", "N", "Ga", "N", "Ga", "N", "Ga", "N", "Al", "N", "Al", "N", "Al", "N", "Ga", "N", "Ga", "N", "Ga", "N", "Al", "N", "Al", "N", "Al", "N", "Ga", "N", "Ga", "N", "Ga", "N", "Al", "Al", "Al", "N", "N", "N", "N", "N", "N", "Ga", "Ga", "Ga", "Al", "Al", "N", "N", "Al", "N", "N", "N", "Ga", "N", "Ga", "Ga", "Pd", "Ga", "Pd", "Pd", "Pd", "Pd", "Pd", "Pd", "Pd", "Pd", "Pd", "Pd", "Pd", "Pd", "Pd", "Pd", "Pd", "Pd", "Pd", "Pd", "Pd", "Pd", "Pd", "Pd", "Pd", "Pd", "Pd", "Pd", "Pd", "Pd", "Pd"], "cartesian_positions_angstrom": [[-1.59, 8.092, -16.682], [-5.554, 5.538, -16.514], [0.029, 3.045, -16.472], [-0.8, 5.598, -16.563], [1.486, 6.338, -15.507], [-3.261, 6.248, -15.369], [-2.284, 3.767, -15.335], [2.214, 3.719, -15.208], [-4.68, 3.868, -14.244], [-5.444, 6.25, -13.701], [-1.413, 5.848, -13.55], [-0.41, 3.334, -13.375], [-2.842, 2.567, -13.192], [-3.309, 7.583, -13.189], [1.418, 5.399, -13.176], [-3.153, 8.319, -11.378], [-3.103, 10.224, -11.394], [-3.085, 5.104, -11.341], [-3.12, 3.239, -11.348], [-0.02, 3.243, -11.27], [-0.044, 5.088, -11.242], [-4.677, 5.684, -10.466], [-1.566, 7.677, -10.476], [-4.725, 7.653, -10.477], [1.592, 5.691, -10.425], [-1.566, 2.544, -10.425], [-1.582, 5.724, -10.376], [-1.57, 8.317, -8.643], [-4.707, 5.109, -8.626], [1.576, 3.2, -8.637], [1.583, 5.09, -8.609], [-1.575, 3.214, -8.606], [-1.576, 5.105, -8.578], [0.009, 0.582, -7.723], [0.009, 5.68, -7.711], [-3.149, 5.686, -7.705], [-3.14, 7.648, -7.724], [-0.005, 7.644, -7.716], [0.004, 2.545, -7.716], [-3.148, 5.106, -5.891], [-3.148, 3.212, -5.904], [0.002, 0.008, -5.898], [-3.145, 8.31, -5.909], [0.002, 5.105, -5.892], [0.002, 3.21, -5.904], [-1.573, 7.647, -4.994], [-1.573, 5.681, -4.994], [1.573, 2.55, -4.994], [-4.718, 5.681, -4.994], [-1.573, 2.55, -4.994], [1.573, 5.681, -4.994], [-1.573, 5.109, -3.178], [-1.573, 3.217, -3.178], [-4.718, 5.109, -3.178], [-1.573, 8.314, -3.178], [1.573, 5.109, -3.178], [1.573, 3.217, -3.178], [-3.145, 2.55, -2.27], [0.0, 5.681, -2.27], [-3.145, 7.647, -2.27], [-3.145, 5.681, -2.27], [0.0, 2.55, -2.27], [0.0, 0.584, -2.27], [0.0, 5.109, -0.454], [0.0, 3.217, -0.454], [-3.145, 5.109, -0.454], [-3.145, 3.217, -0.454], [0.0, 0.012, -0.454], [-3.145, 8.314, -0.454], [-1.573, 2.55, 0.454], [1.573, 5.681, 0.454], [-1.573, 7.647, 0.454], [-1.573, 5.681, 0.454], [1.573, 2.55, 0.454], [-4.718, 5.681, 0.454], [1.573, 5.109, 2.27], [1.573, 3.217, 2.27], [-1.573, 5.109, 2.27], [-1.573, 3.217, 2.27], [-4.718, 5.109, 2.27], [-1.573, 8.314, 2.27], [0.0, 2.55, 3.178], [0.0, 0.584, 3.178], [-3.145, 2.55, 3.178], [0.0, 5.681, 3.178], [-3.145, 7.647, 3.178], [-3.145, 5.681, 3.178], [0.0, 0.012, 4.994], [-3.145, 8.314, 4.994], [0.0, 5.109, 4.994], [0.0, 3.217, 4.994], [-3.145, 5.109, 4.994], [-3.145, 3.217, 4.994], [1.574, 2.552, 5.9], [-4.719, 5.688, 5.889], [-1.576, 2.555, 5.903], [1.572, 5.69, 5.891], [-1.57, 7.649, 5.905], [-1.571, 5.688, 5.898], [-4.719, 5.114, 7.699], [1.571, 5.119, 7.704], [-1.566, 5.122, 7.718], [-1.581, 3.228, 7.721], [1.578, 3.223, 7.717], [-1.564, 8.316, 7.727], [-0.001, 0.608, 8.585], [-3.152, 5.689, 8.591], [0.014, 5.702, 8.617], [-0.008, 2.566, 8.608], [-3.136, 7.644, 8.621], [0.005, 7.654, 8.655], [-3.146, 10.234, 10.393], [-3.154, 5.122, 10.412], [-0.008, 3.277, 10.413], [-3.136, 8.352, 10.431], [0.023, 5.165, 10.458], [-3.138, 3.224, 10.498], [-1.582, 5.756, 11.194], [-4.731, 5.737, 11.203], [-4.753, 7.644, 11.265], [1.617, 5.774, 11.315], [-1.565, 7.674, 11.454], [-1.528, 2.651, 11.469], [-2.08, 4.758, 12.968], [2.008, 5.005, 13.1], [-3.34, 7.67, 13.272], [-4.953, 5.501, 13.332], [0.282, 3.076, 13.559], [-0.794, 8.19, 14.008], [-0.039, 5.686, 14.252], [-0.812, 1.293, 15.223], [-1.638, 3.777, 15.371], [-2.426, 6.36, 15.375], [-3.144, 9.032, 15.412], [-4.821, 7.06, 16.4], [-3.99, 4.536, 16.525], [-0.063, 7.074, 16.57], [0.732, 4.492, 16.553], [-0.074, 0.115, 17.763], [-2.46, 7.746, 17.764], [-1.642, 5.184, 17.796], [-0.863, 2.623, 17.761], [1.456, 3.321, 18.963], [-4.03, 5.882, 18.971], [-3.248, 3.318, 18.993], [0.699, 5.87, 19.014], [-0.113, 1.458, 20.214], [-2.499, 9.091, 20.187], [-1.68, 6.552, 20.227], [-0.902, 4.002, 20.239], [1.392, 4.669, 21.463], [-4.079, 7.245, 21.439], [-3.272, 4.698, 21.405], [-2.497, 2.108, 21.455]]}}], "notes_on_the_results": {"notes": ["in 1 of its 3 cells the two crystals have mixed, so the interface isn't abrupt: the barrier there is that of the mixed layer found, and not of the contact's own crystal and face, and the interface energy includes the heat of that reaction, as far as this thin cell and short search let it go", "the search could add or remove atoms at the chemical potentials given, as if from a reservoir, and the interface energy includes what that gained; had the two crystals been their only source, with pure elements left over or the alloy's proportions shifted, the same cells would give 1.67 J/m², or less if those elements reacted in turn"]}, "run_times": ["structure search with the learned potential PET-MAD, 3 runs (153 to 201 atoms): 968 to 1,080 s each on 16 vCPUs (AMD EPYC).", "r²SCAN relaxation in our DFT code, 3 runs (153 to 201 atoms): 100 to 321 s each on 16 vCPUs (AMD EPYC).", "r²SCAN single point in our DFT code (201 atoms): 1,886 s on 16 vCPUs (AMD EPYC).", "r²SCAN single point in our DFT code, 2 runs (153 to 154 atoms): 189 to 197 s each on 16 vCPUs (AMD EPYC)."]}